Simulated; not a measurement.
{"series": "desorption of a radical, as the face changes (reaction: Cl* → Cl(g); crystal: GaP; cover of the other sites: none; other atom's group: nothing; at a surface Ga atom)", "what_changes": "the face", "about": "These values are gathered from the members' own records, and the series may have further members that aren't given here. A pair of members is compared in the methods that have both. The methods disagree on it if two put it in opposite orders, each by more than any stated margin, and it's otherwise too close to tell if one is within that margin. Signs are counted likewise. A percentage is null where the mean size is within the margin. Agreement between methods doesn't show that they're right.", "quantities": [{"quantity": "the desorption energy, in eV", "methods_and_checks": ["Plane-wave PAW DFT on slabs in the DFT code, with no zero-point terms. A learned potential proposed the structures, r²SCAN+rVV10 converged them, and any other method is a single point on those. Too few measurements were found to check this sort of step. Against the measured barrier to methyl's desorption from GaAs(001), whose face and coverage needn't be ours, r²SCAN+rVV10 was 0.37 eV too low (19% of its size). On the same structures the error was 0.26 eV (13%) in HSE06-D3(BJ), 0.36 eV (18%) in rev-vdW-DF2, 0.74 eV (38%) in RPBE. RPBE has no dispersion term, so can put a state that dispersion binds, as it does a large adsorbed molecule, far too high. The methods' agreement is therefore also counted without it."], "members": [{"member": "(001)-2×4 with mixed dimers", "r²SCAN+rVV10": 2.8, "HSE06-D3(BJ)": 2.74, "rev-vdW-DF2": 2.73, "RPBE": 2.51}, {"member": "(110)", "r²SCAN+rVV10": 2.59, "HSE06-D3(BJ)": 2.51, "rev-vdW-DF2": 2.5, "RPBE": 2.07}], "agreement": {"margin": 0.03, "all methods but RPBE": {"on_each_member's_sign": {"agree": 2, "disagree": 0}, "on_each_pair's_order": {"agree": 1, "disagree": 0}}, "all methods": {"on_each_member's_sign": {"agree": 2, "disagree": 0}, "on_each_pair's_order": {"agree": 1, "disagree": 0}}, "HSE06-D3(BJ) against r²SCAN+rVV10": {"on_each_member's_sign": {"agree": 2, "disagree": 0}, "on_each_pair's_order": {"agree": 1, "disagree": 0}, "mean_difference": -0.07, "mean_absolute_difference_as_percent_of_the_mean_size": 2.6, "mean_absolute_difference_in_changes_between_members_as_percent_of_their_mean_size": 9.5}, "rev-vdW-DF2 against r²SCAN+rVV10": {"on_each_member's_sign": {"agree": 2, "disagree": 0}, "on_each_pair's_order": {"agree": 1, "disagree": 0}, "mean_difference": -0.08, "mean_absolute_difference_as_percent_of_the_mean_size": 3.0, "mean_absolute_difference_in_changes_between_members_as_percent_of_their_mean_size": 9.5}, "RPBE against r²SCAN+rVV10": {"on_each_member's_sign": {"agree": 2, "disagree": 0}, "on_each_pair's_order": {"agree": 1, "disagree": 0}, "mean_difference": -0.405, "mean_absolute_difference_as_percent_of_the_mean_size": 15.0, "mean_absolute_difference_in_changes_between_members_as_percent_of_their_mean_size": 109.5}}}]}